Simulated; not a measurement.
{"material": "amorphous Sr₀.₆Nd₀.₄O₁.₂ on 4H-SiC", "family": "amorphous insulators on GaN and silicon carbide", "design": {"channel": "4H-SiC", "host": "Sr", "guest": "Nd", "share": 0.4, "nitrogen": 0}, "what": "band alignment of amorphous Sr₀.₆Nd₀.₄O₁.₂ on 4H-SiC(0001)", "method": "The line-up is the mean of 10 stacks in r²SCAN, and the insulator's edges are the median of 6 vibrating cells in dielectric-dependent PBE0. All were quenched with the learned potential PET-MAD. The channel's edges are HSE06's, with spin–orbit coupling. The code is our DFT code, but for the channel's lattice and spin–orbit shift and the permittivity, which are VASP's. The interfaces are abrupt, with no interlayer. A stack has a gap if r²SCAN gives it over 0.3 eV at its one k-point. The others are averaged in, and the barriers are unsound if they are the majority. The optical permittivity is from r²SCAN in VASP.", "check_against_measurements": {"summary": "Barriers for holes were compared with 18 photoemission values from three groups, mostly of simple oxides on GaN. A change of insulator within one group's values was 0.63 eV off, against 1.03 eV for predicting no change, but among the metal oxides alone it was hardly better than predicting no change. Barriers for electrons failed the same check (1.6 eV off, no better than no change), and oxynitrides, the interface's own dipole and the other properties are unchecked.", "properties": {"barrier for holes": {"bar": "missed, with an error in a change of 0.63 eV, where 0.5 was allowed and predicting no change gives 1.03", "least_change_taken_as_resolved": "0.65 eV"}}, "failed": {"barrier for electrons": "an error in a change of 1.63 eV, against a bar of 0.50 and 1.60 for predicting no change"}}, "known_limit": "Against 12 measured cases on GaN and SiC, ten of this method's conduction edges were within about 0.8 eV, as often high as low. MgO's was about 3 eV too low, and that of an oxide of Al and Ti 1.5 eV too high. So a change in the barrier for electrons between insulators was no better than predicting none. Where our DFT code holds a lanthanide's 4f shell in the core, it uses pslibrary's PAW files with an added f projector. That projector was set by agreement with VASP, so a repeat in VASP isn't wholly independent.", "caveats": ["The learned potential treated Nd as La. DFT has Nd with its 4f shell in the core, so the edges leave out any 4f levels.", "By our own rule, a cell is partly crystallised if its cations' strongest Bragg peak is over half a perfect crystal's. Glassy ones have 0.15 to 0.4 of it, and some lie between.", "The hybrid's gaps of these glasses can miss those of real films by about 2 eV either way. Silica's is 9.9 eV against a measured 8.9 (Afanas'ev and Stesmans, 2000), and MgO's barriers on GaN are 2.3 eV for holes and 0.1 for electrons, against a measured 1.2 and 2.8 (Supardan and colleagues, 2019)."], "percent_of_stacks_with_a_gap": 90.0, "channel_gap_ev": 3.137, "values": {"electron_barrier_ev": -0.613, "hole_barrier_ev": 1.955, "insulator_gap_ev": 4.479, "density_g_cm3": 4.847, "optical_permittivity": 3.418}, "standard_errors_of_sampling": {"electron_barrier_ev": 0.146, "hole_barrier_ev": 0.111, "insulator_gap_ev": 0.118, "density_g_cm3": 0.046, "optical_permittivity": 0.036}, "partly_crystallised_but_counted_with_the_rest": {"stacks": "0 of 10", "cells_of_the_glass": "0 of 6"}, "definitions": "The barrier for holes is the channel's valence edge less the insulator's, and that for electrons is the insulator's conduction edge less the channel's. By our own rule, the glass's valence edge passes over one filled level for every 20 anions, which in oxides usually puts it 0.2 to 0.7 eV under the highest, and with nitrogen can put it further. Its conduction edge passes over up to as many empty levels that are spread over fewer than ten atoms.", "run_times": ["r²SCAN and HSE06 on the channel's crystal in our DFT code (8 atoms): 8 s on 16 vCPUs (Intel Xeon).", "melt, quench and vibrations of the glass with PET-MAD, 6 runs (99 atoms): 884 to 2,202 s each on 4 vCPUs (AMD EPYC, Intel Xeon).", "r²SCAN relaxation of the glass in our DFT code, 6 runs (99 atoms): 214 to 809 s each on 16 vCPUs (Intel Xeon).", "levels of the glass in our DFT code, once with HSE06 and twice with dielectric-dependent PBE0, 6 runs (99 atoms): 488 to 897 s each on 16 vCPUs (Intel Xeon).", "melt and quench of the insulator on the channel with PET-MAD, 10 runs (268 atoms): 510 to 2,412 s each on 16 vCPUs (AMD EPYC, Intel Xeon).", "r²SCAN relaxation of the stack in our DFT code, 10 runs (364 atoms): 278 to 794 s each on 16 vCPUs (Intel Xeon)."]}